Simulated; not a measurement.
{"material": "amorphous SiO₂/largely crystalline HfO₂ with an oxide layer of 50% Ca and 50% Ta", "family": "dipole layers between amorphous silica and largely crystalline hafnia", "design": {"dopant": "Ta", "codopant": "Ca", "share": 50}, "added_cations_1e14_per_cm2": {"Ca": 3.63, "Ta": 3.63}, "method": "Learned potentials made this structure. NEP89 quenched the two films, and PET-MAD relaxed them, and then, with every mass set to 25 u, melted the middle of the stack at 5000 K, held it at 3200 K for 4.5 ps, cooled it to 1400 K in 9 ps and then to 100 K, and relaxed it. r²SCAN at 500 eV (PAW, Γ point, dipole correction) then relaxed it for up to 12 steps, towards 0.12 eV/Å. Atoms tagged 0 stayed where the potentials put them, and those tagged 2 moved as one body. The undoped stacks' and crystalline oxides' values were calculated beforehand in the DFT code, with the same PAW files. A threshold shift is the vacuum step of a blank, which is the same stack with a layer of HfO₂, less this stack's.", "check_against_measurements": "This method missed its check: for six elements, differences between mean shifts were 0.32 V off, where 0.25 was allowed and predicting no change gives 0.44. That supports a large change's direction, and not its size. The other quantities are unchecked. No measured shift was compared for Ca.", "limits": "There is no silicon channel, gate metal or fixed charge, and the layer was put at the interface by hand. The potentials have no explicit long-range electrostatics. PET-MAD's energies favour large dipoles more than r²SCAN's do, so it probably exaggerates differences between layers. The slab's free faces can set its gap. The melt's height is fixed by an assumed volume for each oxide, which the added thickness mostly repeats.", "note": "This is one small glass. Its step scatters from glass to glass by 0.6 to 1.2 V, depending on the layer, so only the mean of many is a prediction. A state's shares are as the DFT code divides it among the atoms, and another division would give other shares.", "zero_of_the_shifts": "The blank only adds HfO₂ to HfO₂, which should shift nothing, yet its vacuum step lies 0.26 ± 0.05 V from that of the stack with no layer, for an unknown cause. So the zero of these shifts is unsure by about that much, and those from the blank were mostly more negative than the measured ones.", "threshold_shift_of_all_cells_V": {"mean": -0.554, "standard_error": 0.076, "cells": 128, "mean_from_the_stack_with_no_layer": -0.289}, "r2SCAN": {"vacuum_step_hafnia_less_silica_eV": -0.88, "slab_gap_eV": 3.851, "highest_filled_state_shares": {"O": 0.95, "Si": 0.04, "Hf": 0.0, "Ta": 0.0, "Ca": 0.02}, "lowest_empty_state_shares": {"O": 0.36, "Si": 0.01, "Hf": 0.02, "Ta": 0.6, "Ca": 0.01}, "threshold_shift_V": -0.386, "largest_force_left_eV_per_angstrom": 0.093, "dopants": {"Ca": {"effective_coordination_number": 4.95, "oxygen_bond_angstrom": 2.333, "share_of_its_oxygens_on_Si": 0.47, "share_of_its_oxygens_on_Hf": 0.37}, "Ta": {"effective_coordination_number": 4.67, "oxygen_bond_angstrom": 1.914, "share_of_its_oxygens_on_Si": 0.41, "share_of_its_oxygens_on_Hf": 0.35}}, "Si_O_Si_bridges": 43, "oxygens_on_one_Si": 10, "O_O_bonds": 0}, "structure_from_the_learned_potentials": {"cell_angstrom": [10.5, 10.5, 29.0], "elements": "O O Si O O O O O O Si Si O Si Si Si O O O Si O O O Si O O O Si Si O O Si O O O Si O Si O O Si O O O O O Si O Si O Si Si O O Si Si Si O O O O O Si O O O O Si Si O O O O Hf O O Hf Hf O O Hf O O O Hf O O O O O O O O O Hf O O O Hf Hf O O Hf O Hf O O Hf O Hf O Hf O O O Hf O Hf Hf O O O O O Hf Hf O Hf Hf Hf Hf O O O O O O Hf O O O O Hf O O O O O Ta Ca O Ca O O O O Ca Ta Ca O O Ta O O O O Ta", "tags": "0111101110000010111110111110000101101110001000100110001101101110110101012112212111112221121122221122211112222121211112222211211211111122112222221111111111111111111111", "positions_angstrom": [[4.499, 5.243, 8.002], [1.884, 2.703, 9.761], [6.986, 3.723, 11.776], [7.468, 10.12, 14.605], [1.496, 10.011, 10.796], [5.368, 9.921, 7.831], [8.67, 3.835, 16.051], [10.002, 1.06, 11.22], [9.972, 6.349, 12.309], [0.792, 3.009, 8.652], [7.914, 2.068, 6.378], [8.447, 5.785, 8.511], [2.76, 0.124, 5.637], [0.438, 2.083, 5.867], [7.513, 6.198, 9.845], [2.792, 8.955, 5.224], [3.438, 6.734, 12.685], [8.118, 7.307, 10.876], [0.384, 5.06, 12.632], [8.19, 7.775, 13.692], [3.666, 3.016, 13.926], [0.823, 3.657, 5.483], [3.084, 10.064, 10.983], [6.102, 0.966, 9.859], [9.788, 9.018, 11.981], [8.068, 2.587, 11.445], [3.06, 6.046, 11.306], [3.788, 9.513, 8.025], [1.086, 4.467, 7.933], [6.609, 2.054, 5.373], [2.963, 7.455, 6.055], [6.0, 6.724, 9.467], [4.731, 3.863, 5.747], [5.573, 2.891, 11.614], [4.553, 5.988, 9.422], [4.02, 1.155, 5.219], [3.176, 8.167, 13.412], [4.301, 8.283, 14.551], [3.857, 1.012, 11.252], [8.201, 5.135, 7.054], [9.337, 1.757, 5.625], [6.716, 5.608, 6.485], [10.354, 3.596, 12.098], [8.079, 3.522, 7.082], [2.84, 0.066, 7.257], [6.01, 0.874, 8.247], [4.228, 4.982, 10.75], [5.057, 2.26, 5.905], [9.622, 5.495, 6.284], [9.623, 2.601, 11.002], [5.484, 1.293, 11.305], [3.342, 8.028, 7.532], [1.396, 0.926, 5.177], [5.08, 5.308, 6.472], [0.272, 10.297, 11.82], [7.781, 8.571, 15.114], [7.493, 1.018, 7.568], [0.976, 0.26, 13.188], [7.207, 4.841, 10.655], [1.676, 6.366, 6.072], [3.549, 9.241, 12.269], [6.372, 0.731, 14.142], [9.837, 3.073, 9.475], [4.261, 6.503, 5.674], [3.684, 9.551, 9.615], [4.49, 7.353, 17.684], [0.707, 5.04, 6.421], [8.981, 7.631, 12.246], [0.707, 1.94, 7.449], [3.256, 6.913, 9.93], [5.08, 1.998, 7.518], [6.119, 0.499, 12.551], [9.111, 4.657, 22.284], [5.67, 10.147, 20.111], [1.792, 8.946, 16.383], [3.86, 2.07, 23.389], [7.36, 2.071, 23.391], [5.629, 4.886, 20.148], [5.608, 6.019, 23.764], [1.956, 9.005, 18.388], [2.068, 10.191, 20.128], [7.405, 7.645, 18.259], [9.151, 4.899, 20.091], [9.128, 8.758, 18.404], [0.356, 8.794, 22.008], [9.112, 3.215, 23.813], [3.859, 8.793, 22.005], [3.168, 6.114, 15.658], [5.092, 0.837, 15.085], [3.863, 6.071, 21.806], [1.667, 8.351, 13.962], [0.33, 7.596, 18.043], [7.354, 8.792, 22.006], [9.104, 9.906, 22.291], [7.357, 6.073, 21.806], [9.105, 0.771, 23.763], [2.096, 4.916, 20.112], [0.42, 6.258, 19.629], [5.607, 9.909, 22.294], [7.364, 3.543, 21.997], [2.108, 3.212, 23.807], [0.31, 1.097, 19.678], [5.614, 2.15, 19.894], [5.625, 3.543, 18.445], [7.303, 4.85, 18.236], [0.36, 6.074, 21.804], [5.612, 4.659, 22.282], [5.608, 0.774, 23.77], [0.356, 7.316, 23.394], [9.045, 10.143, 20.124], [3.858, 7.317, 23.394], [2.117, 2.156, 19.765], [9.103, 8.461, 23.818], [5.578, 7.452, 19.965], [9.073, 3.668, 18.435], [2.282, 7.41, 19.609], [7.378, 6.261, 19.713], [0.358, 2.07, 23.388], [2.107, 6.017, 23.76], [3.862, 3.541, 21.996], [2.108, 0.77, 23.761], [0.355, 0.822, 21.804], [3.872, 9.883, 18.273], [7.391, 1.015, 19.7], [7.354, 7.317, 23.395], [9.19, 7.391, 19.941], [2.118, 3.605, 18.351], [2.107, 9.904, 22.289], [5.748, 8.846, 18.472], [3.943, 6.212, 19.663], [2.552, 0.897, 15.427], [3.902, 4.745, 18.272], [0.215, 2.432, 17.982], [0.252, 10.171, 18.26], [3.865, 0.822, 21.806], [2.107, 8.46, 23.817], [3.869, 0.945, 19.623], [10.334, 0.763, 15.548], [7.355, 0.823, 21.807], [0.36, 3.542, 21.994], [5.605, 8.464, 23.823], [2.111, 4.656, 22.282], [9.108, 6.019, 23.762], [5.61, 3.217, 23.809], [5.558, 3.291, 16.231], [0.64, 4.967, 14.196], [6.098, 5.61, 15.368], [7.039, 3.962, 15.136], [2.946, 3.082, 11.586], [7.159, 4.366, 13.248], [0.371, 3.049, 15.425], [9.096, 2.228, 19.942], [7.233, 2.084, 14.514], [7.393, 10.175, 18.105], [7.453, 2.326, 18.052], [1.044, 6.762, 15.722], [3.845, 2.365, 15.578], [8.304, 0.904, 16.374], [6.44, 8.18, 15.915], [1.727, 5.194, 11.634], [1.248, 10.198, 15.039], [0.392, 4.916, 18.07], [3.957, 2.189, 17.956], [9.024, 8.695, 16.16], [2.361, 3.398, 16.333], [4.773, 6.923, 15.828]]}, "structure_after_r2SCAN": {"cell_angstrom": [10.5, 10.5, 29.0], "elements": "O O Si O O O O O O Si Si O Si Si Si O O O Si O O O Si O O O Si Si O O Si O O O Si O Si O O Si O O O O O Si O Si O Si Si O O Si Si Si O O O O O Si O O O O Si Si O O O O Hf O O Hf Hf O O Hf O O O Hf O O O O O O O O O Hf O O O Hf Hf O O Hf O Hf O O Hf O Hf O Hf O O O Hf O Hf Hf O O O O O Hf Hf O Hf Hf Hf Hf O O O O O O Hf O O O O Hf O O O O O Ta Ca O Ca O O O O Ca Ta Ca O O Ta O O O O Ta", "tags": "0111101110000010111110111110000101101110001000100110001101101110110101012112212111112221121122221122211112222121211112222211211211111122112222221111111111111111111111", "positions_angstrom": [[4.499, 5.243, 8.002], [1.891, 2.669, 9.742], [7.02, 3.656, 11.694], [7.622, 9.951, 14.443], [1.527, 9.94, 10.778], [5.368, 9.921, 7.831], [8.88, 3.566, 15.902], [9.961, 0.91, 11.11], [9.94, 6.162, 12.201], [0.792, 3.009, 8.652], [7.914, 2.068, 6.378], [8.447, 5.785, 8.511], [2.76, 0.124, 5.637], [0.438, 2.083, 5.867], [7.484, 6.165, 9.812], [2.792, 8.955, 5.224], [3.481, 6.626, 12.605], [8.102, 7.248, 10.842], [0.396, 4.916, 12.553], [8.211, 7.581, 13.609], [3.885, 2.839, 13.797], [0.823, 3.657, 5.483], [3.111, 10.007, 10.977], [6.111, 0.954, 9.841], [9.844, 8.855, 11.92], [8.084, 2.517, 11.344], [3.039, 5.972, 11.238], [3.788, 9.513, 8.025], [1.086, 4.467, 7.933], [6.609, 2.054, 5.373], [2.963, 7.455, 6.055], [5.987, 6.739, 9.448], [4.731, 3.863, 5.747], [5.598, 2.833, 11.595], [4.553, 5.991, 9.404], [4.02, 1.155, 5.219], [3.267, 8.056, 13.336], [4.43, 8.132, 14.44], [3.872, 0.959, 11.248], [8.201, 5.135, 7.054], [9.337, 1.757, 5.625], [6.716, 5.608, 6.485], [10.407, 3.418, 12.081], [8.079, 3.522, 7.082], [2.84, 0.066, 7.257], [6.01, 0.874, 8.247], [4.229, 4.937, 10.685], [5.057, 2.26, 5.905], [9.622, 5.495, 6.284], [9.645, 2.477, 10.955], [5.497, 1.236, 11.289], [3.342, 8.028, 7.532], [1.396, 0.926, 5.177], [5.08, 5.308, 6.472], [0.262, 10.183, 11.761], [7.9, 8.415, 15.016], [7.493, 1.018, 7.568], [0.904, 0.166, 13.144], [7.148, 4.785, 10.574], [1.676, 6.366, 6.072], [3.621, 9.169, 12.23], [6.514, 0.569, 14.024], [9.848, 3.042, 9.46], [4.261, 6.503, 5.674], [3.708, 9.509, 9.607], [4.633, 7.113, 17.504], [0.707, 5.04, 6.421], [9.008, 7.489, 12.178], [0.707, 1.94, 7.449], [3.228, 6.878, 9.894], [5.08, 1.998, 7.518], [6.181, 0.374, 12.451], [9.384, 4.332, 22.073], [5.95, 9.833, 19.885], [2.02, 8.744, 16.212], [4.132, 1.745, 23.179], [7.632, 1.746, 23.181], [5.891, 4.587, 19.949], [5.882, 5.694, 23.554], [2.251, 8.718, 18.207], [2.355, 9.882, 19.931], [7.696, 7.371, 18.061], [9.418, 4.607, 19.889], [9.398, 8.503, 18.229], [0.628, 8.468, 21.797], [9.385, 2.889, 23.603], [4.132, 8.467, 21.794], [3.339, 5.89, 15.444], [5.284, 0.618, 15.032], [4.136, 5.746, 21.595], [1.739, 8.226, 13.829], [0.591, 7.333, 17.843], [7.627, 8.466, 21.796], [9.377, 9.58, 22.08], [7.63, 5.747, 21.595], [9.378, 0.446, 23.553], [2.34, 4.609, 19.907], [0.676, 5.973, 19.424], [5.88, 9.584, 22.083], [7.637, 3.217, 21.787], [2.381, 2.887, 23.597], [0.579, 0.815, 19.491], [5.852, 1.853, 19.712], [5.868, 3.273, 18.28], [7.552, 4.588, 18.037], [0.633, 5.748, 21.594], [5.885, 4.334, 22.072], [5.881, 0.449, 23.56], [0.629, 6.991, 23.183], [9.306, 9.846, 19.921], [4.131, 6.992, 23.183], [2.393, 1.851, 19.59], [9.376, 8.135, 23.608], [5.843, 7.149, 19.708], [9.324, 3.386, 18.263], [2.531, 7.104, 19.42], [7.642, 5.988, 19.509], [0.631, 1.744, 23.177], [2.38, 5.692, 23.55], [4.135, 3.216, 21.785], [2.381, 0.445, 23.55], [0.628, 0.497, 21.594], [4.142, 9.626, 18.054], [7.634, 0.72, 19.51], [7.627, 6.991, 23.184], [9.462, 7.106, 19.747], [2.363, 3.322, 18.193], [2.38, 9.579, 22.078], [6.024, 8.561, 18.204], [4.204, 5.928, 19.469], [2.711, 0.713, 15.164], [4.156, 4.486, 18.075], [0.494, 2.181, 17.848], [0.547, 9.894, 18.09], [4.138, 0.497, 21.596], [2.38, 8.134, 23.606], [4.136, 0.649, 19.424], [10.503, 0.6, 15.556], [7.628, 0.497, 21.597], [0.633, 3.217, 21.783], [5.878, 8.138, 23.612], [2.384, 4.331, 22.072], [9.381, 5.694, 23.552], [5.883, 2.891, 23.598], [5.759, 3.11, 16.063], [0.717, 4.84, 14.104], [6.336, 5.484, 15.278], [7.234, 3.801, 15.021], [3.029, 3.04, 11.53], [7.287, 4.282, 13.154], [0.563, 2.862, 15.273], [9.343, 1.927, 19.746], [7.368, 1.936, 14.329], [7.67, 9.918, 17.898], [7.668, 2.071, 17.893], [1.187, 6.554, 15.622], [4.035, 2.155, 15.438], [8.442, 0.739, 16.2], [6.558, 8.099, 15.879], [1.721, 5.104, 11.553], [1.361, 10.023, 14.948], [0.632, 4.662, 17.847], [4.192, 1.931, 17.757], [9.216, 8.493, 15.967], [2.557, 3.176, 16.169], [4.914, 6.718, 15.657]]}, "run_times": ["melt and quench of 2 cells with the learned potential PET-MAD, 64 runs (166 atoms): 2,098 to 5,606 s each on 4 vCPUs (AMD EPYC, Intel Xeon).", "r²SCAN relaxation, 128 runs (166 atoms): 123 to 838 s each on 16 vCPUs (AMD EPYC, Intel Xeon).", "HSE06 single point, 4 runs (166 atoms): 647 to 908 s each on 16 vCPUs (AMD EPYC, Intel Xeon)."]}